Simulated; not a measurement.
{"formula": "Y4ScRh5", "space_group": "P4/mmm", "property": "electric field gradients and quadrupole couplings", "method": {"name": "r²SCAN", "program": "dft", "known_error": "In our tests on 74 crystals, 83 quadrupole couplings of various elements lay typically 10% from the measured ones, and within 25% four times in five, though small ones can be far off."}, "notes": ["The gradients are for atoms at rest. Vzz is the tensor's principal value of largest size. A coupling is the size of eQVzz/h, for the isotope's tabulated quadrupole moment Q (Stone, IAEA, INDC(NDS)-0833, 2021). A site's number counts its element's sites in the structure's order."], "values": {"sites": {"Y1": {"Vzz_1e21_V_per_m2": -1.6, "asymmetry": 0.0}, "Y2": {"Vzz_1e21_V_per_m2": -1.72, "asymmetry": 0.0}, "Sc": {"Vzz_1e21_V_per_m2": 0.47, "asymmetry": 0.0, "Vzz_axis": "along c", "isotope": "45Sc", "quadrupole_coupling_size_MHz": 2.49, "highest_NQR_line_MHz": 0.534}, "Rh1": {"Vzz_1e21_V_per_m2": 2.31, "asymmetry": 0.0}, "Rh2": {"Vzz_1e21_V_per_m2": -0.91, "asymmetry": 0.0}, "Rh3": {"Vzz_1e21_V_per_m2": 2.0, "asymmetry": 0.0}}}, "structure": {"cell": {"a": 3.359, "c": 17.05}, "sites": [["Y", "2g", 0, 0, 0.194], ["Y", "2g", 0, 0, 0.3979], ["Sc", "1a", 0, 0, 0], ["Rh", "1d", 0.5, 0.5, 0.5], ["Rh", "2h", 0.5, 0.5, 0.0897], ["Rh", "2h", 0.5, 0.5, 0.2955]], "relaxed_in": "r²SCAN", "starting_structure": "a calculated one from the Alexandria database"}, "ground_state": {"method": "r²SCAN", "program": "dft", "energy_above_hull_meV_per_atom": 18, "magnetic_order": "none"}, "notes_on_the_results": {"notes": ["At Y1, Y2, Rh1, Rh2 and Rh3, a coarser mesh of k-points may change the gradient by up to a quarter, or by 0.04 × 10²¹ V/m² where it is small."]}, "run_times": {"this_property": ["r²SCAN single point with electric field gradients (10 atoms, 2,028 k-points): 16 s on 16 vCPUs (AMD EPYC).", "r²SCAN single point with electric field gradients (10 atoms, 968 k-points): 39 s on 4 vCPUs (AMD EPYC).", "Together these used 6.9 vCPU-minutes."]}}